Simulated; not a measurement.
{"step": "H in the O vacancy → the vacancy + H on a nearby anion, in a cell of charge +1", "site": "a vacancy of O", "place": "5.7 Å into the amorphous HfO₂ from interface 1, the upper (001) face of Ge under HfO₂", "stack": "HfO₂ on Ge(001)", "series": ["the step H in the O vacancy → the vacancy + H on a nearby anion, in a cell of charge +1, at the O vacancy of amorphous HfO₂ in a stack of HfO₂ on Ge(001), by its depth at interface 1, the upper (001) face of Ge under HfO₂"], "model": "The clean cell has 215 atoms and is 11.4 × 11.4 Å in the plane. It repeats 15 Å of Ge and 13 Å of amorphous HfO₂, with no vacuum. The cell is a periodic stack of 15 Å of Ge(001), at its own r²SCAN lattice in the plane, and 13 Å of amorphous HfO₂, of about 10.0 g/cm³. The channel's two faces have 24 Ge–O and 4 Ge–H bonds, and 2 Ge–Ge between their own atoms. The film has just enough oxygen to close every shell. The learned potentials NEP89 and PET-MAD melted the film and cooled it over about 160 ps, with restraints that kept the faces' chosen bonds, the layers and a small dipole, and kept it from crystallising. It was chosen from several such quenches for a clean gap and a weak field in the channel, in r²SCAN. r²SCAN made and undid 12 defects in it, to let it settle, and relaxed its atoms and its period. A real interface has many local structures, and this is only one model.", "method": "Plane-wave PAW DFT in our DFT code, with waves that fade out about a cutoff of 510 eV and end at 561, the one k-point (¼, ¼, ¼) and 0.01 eV of Gaussian smearing. A model of springs sketched routes for this step, with its possible partners and the sides from which they meet. A learned potential followed those, and proposed 4 routes. The meta-GGA r²SCAN took a single point at each one's top, and relaxed the ends of each, with all atoms free in a fixed lattice. It ran a climbing-image nudged elastic band of five inner images on 3 of them, and the one with about the lowest top is given, with a preference for the named bonds and for low ends. The values in the screened hybrid HSE06 and the double range-separated hybrid HISS are single points on r²SCAN's structures. A charge's periodic images are removed by this study's own solution of Komsa and Pasquarello's model for layered dielectrics. A band edge is the bulk's in the same functional, lined up by the potential in its layer. Every functional's start, top and end were solved with a search for lower electronic states. This is one step at one site of one model, and another mechanism can be lower. The energies have no vibrations, tunnelling or temperature.", "known_errors": "Against 10 measured activation energies of H₂'s reaction with dangling bonds and of the H's loss, with zero-point terms, HSE06 was 0.35 eV off on average (16% of their size). That missed our marks, but beat predicting no change between like cases. The others' mean misses were: HISS 0.36 eV (17%), r²SCAN 0.39 eV (18%). At the Si and Ge of a channel, its barriers counted from H₂ in the gas were on average 0.33 eV too low (21%), and its energies to free an H atom 0.48 eV too high (18%). Some of the measured barriers count from H₂ dissolved in the oxide, which could move that first error by 0.1 eV (6%) either way. Those are all in Si, SiGe, SiC or SiO₂, and no other material's, passivant's or step's energy was checked. In 124 cases, VASP's r²SCAN barrier on the same structures differed by 0.01 eV on average (0.9%).", "notes": ["In r²SCAN an atom over 5 Å away moves by over 0.4 Å between the ends, so the energies may include a change in the stack itself.", "The hybrids' values are single points on r²SCAN's path.", "In HSE06, HISS and r²SCAN the top has an electron in the stack's own bands, or on atoms further from the site. Its energy then may depend on this thin cell, so no barrier or reaction energy uses it.", "In HSE06, HISS and r²SCAN the end has two electrons in the stack's own bands, or on atoms further from the site. Its energy then may depend on this thin cell, so no barrier or reaction energy uses it."], "conventions": "The reaction energy is the end's less the start's. Each is this route's own local minimum, with the reactants or the products side by side, and their lowest form can lie well under it. Atoms keep their numbers in the clean stack, but for added ones and the site's own H, which follow those, and z runs across the layers. Each near atom is given in one periodic image, so a bond may cross the cell's edge. An IAO charge is an atom's charge in our DFT code's intrinsic atomic orbitals. This thin cell's gap is wider than the bulk's, so it can hold a carrier on atoms that it would leave in a thick layer.", "bonds_in_r²SCAN": {"broken": ["O98–Hf139", "O111–Hf160", "Hf126–O175", "Hf128–O196", "Hf131–O143", "O150–Hf205", "Hf166–H216", "Hf189–H216", "Hf197–H216"], "formed": ["O99–Hf205", "O170–H216"]}, "paths": {"r²SCAN": {"note": "These energies are of the electronic state that the band followed. With the atoms unmoved, the search for lower states lowered the top by 0.42 eV. Only the start, top and end were searched.", "distance_along_it_angstrom": [0.0, 1.12, 2.22, 3.37, 4.53, 5.36, 6.13], "uncorrected_energy_eV": [0.0], "lengths_angstrom": {"O98–Hf139": [2.41, 2.66, 2.86, 2.93, 2.95, 2.98, 3.02], "O99–Hf205": [3.34, 3.09, 2.52, 2.44, 2.42, 2.41, 2.39], "O111–Hf160": [2.76, 3.03, 3.2, 3.32, 3.32, 3.31, 3.2], "Hf126–O175": [2.66, 2.91, 3.03, 3.1, 3.11, 3.15, 3.19], "Hf128–O196": [2.42, 2.86, 3.02, 3.08, 3.07, 3.07, 3.07], "Hf131–O143": [2.38, 2.58, 3.08, 3.61, 3.77, 3.91, 3.94], "O150–Hf205": [2.13, 2.45, 3.2, 3.39, 3.45, 3.5, 3.53], "Hf166–H216": [2.1, 2.06, 1.93, 1.82, 2.13, 2.56, 2.67], "O170–H216": [2.79, 2.72, 2.61, 2.38, 1.27, 0.97, 0.99], "Hf189–H216": [2.09, 2.07, 1.98, 1.89, 2.23, 2.54, 2.5], "Hf197–H216": [2.25, 2.37, 2.72, 3.47, 4.05, 4.58, 4.65]}}}, "hydrogen's_vibrations_in_r²SCAN": {"moving_atoms_with_all_others_held": ["H216"], "harmonic_modes_per_cm": {"start": [831, 1081, 1381], "top": ["1401i", 817, 1209], "end": [951, 1091, 3056]}, "zero_point_energy_to_add_eV": {"barrier": {"H": -0.079, "D": -0.056}, "reverse_barrier": {"H": -0.19, "D": -0.135}, "reaction_energy": {"H": 0.112, "D": 0.079}}}, "electrons_in_HSE06": {"gap of Ge, eV": 0.67, "start": {"iao_charges": {"H216": -0.34, "Hf166": 1.54, "Hf189": 1.4, "Hf197": 1.49, "O170": -0.79}}, "top": {"iao_charges": {"H216": 0.07, "Hf166": 1.44, "Hf189": 1.45, "Hf197": 1.51, "O170": -0.75}, "hirshfeld_spins": {"Hf166": 0.24, "H216": 0.21, "O170": 0.2, "Hf189": 0.09}}, "end": {"iao_charges": {"H216": 0.34, "Hf166": 1.54, "Hf189": 1.48, "Hf197": 1.5, "O170": -0.76}}}, "ends_in_r²SCAN": {"start": [{"atom": "H216", "bonds_angstrom": {"Hf189": 2.095, "Hf166": 2.104, "Hf197": 2.247}, "bond_angles_degrees": [105.1, 123.4, 126.3]}, {"atom": "Hf166", "bonds_angstrom": {"O190": 2.044, "O167": 2.089, "H216": 2.104, "O179": 2.15, "O115": 2.163, "O125": 2.268, "O204": 2.396}}, {"atom": "Hf189", "bonds_angstrom": {"O198": 2.033, "O215": 2.036, "O132": 2.072, "H216": 2.095, "O173": 2.099, "O155": 2.181, "O143": 2.191}}, {"atom": "Hf197", "bonds_angstrom": {"O146": 1.971, "O174": 1.973, "O211": 1.984, "O143": 2.061, "H216": 2.247, "O130": 2.408, "O150": 2.656}}, {"atom": "O170", "bonds_angstrom": {"Hf194": 2.018, "Hf135": 2.1, "Hf129": 2.203}, "bond_angles_degrees": [103.3, 104.3, 108.7]}], "end": [{"atom": "H216", "bonds_angstrom": {"O170": 0.988}}, {"atom": "Hf166", "bonds_angstrom": {"O190": 1.942, "O167": 2.107, "O115": 2.109, "O179": 2.167, "O125": 2.167, "O204": 2.357}}, {"atom": "Hf189", "bonds_angstrom": {"O215": 1.984, "O198": 2.022, "O143": 2.028, "O155": 2.144, "O173": 2.164, "O132": 2.184}}, {"atom": "Hf197", "bonds_angstrom": {"O146": 1.945, "O211": 2.0, "O174": 2.0, "O143": 2.03, "O130": 2.216, "O150": 2.32}}, {"atom": "O170", "bonds_angstrom": {"H216": 0.988, "Hf194": 2.128, "Hf135": 2.29, "Hf129": 2.336}, "bond_angles_degrees": [90.4, 100.1, 102.0, 107.2, 109.3, 138.5]}]}, "near_atoms_in_r²SCAN_angstrom": {"start": {"H216": [-0.77, 1.0, -1.11], "O170": [1.21, -0.12, 0.51], "Hf166": [-1.04, -1.08, -1.28], "Hf189": [-0.95, 2.05, 0.7], "O173": [-1.57, 0.15, 1.36], "O167": [0.82, -0.67, -2.14], "O179": [0.03, -2.41, 0.03], "O143": [-0.71, 3.48, -0.94], "Hf194": [2.45, 0.22, -1.05], "Hf135": [1.67, -2.0, 1.33], "O198": [-2.81, 1.99, -0.12], "O132": [1.07, 2.47, 0.54], "O204": [-2.43, -2.05, 0.41], "O206": [1.14, -0.48, 2.95], "Hf129": [1.89, 1.32, 2.02], "O155": [-0.11, 1.82, 2.7], "Hf162": [-0.85, -0.17, 3.26], "O125": [-3.23, -0.51, -1.34], "O183": [3.37, 1.26, 0.55], "O133": [3.44, -1.55, 0.26], "O115": [-1.51, -0.67, -3.35], "O190": [-1.41, -2.99, -1.89], "Hf197": [-1.17, 2.53, -2.71], "O211": [0.16, 1.49, -3.76], "O146": [-2.88, 1.58, -2.99], "O215": [-1.33, 3.85, 1.55], "O150": [-3.02, 4.22, -1.83], "Hf128": [3.73, -2.99, -1.39], "O111": [2.91, 2.85, 2.81], "Hf131": [-2.39, 4.88, -0.03], "Hf160": [4.81, 2.62, 0.82], "Hf126": [4.19, -0.77, -4.01], "O175": [-5.3, 0.83, -2.97], "O196": [4.09, -2.95, -3.77], "Hf139": [5.5, 2.32, -4.49], "Hf205": [-3.54, 4.88, -3.79], "O98": [3.85, 3.34, -5.92], "O99": [-5.35, -4.41, -5.69]}, "top, those over 0.1 Å from the start": {"H216": [0.0, 0.0, 0.0], "O170": [1.17, 0.04, 0.48], "Hf166": [-1.12, -1.17, -1.39], "Hf189": [-0.82, 1.92, 0.8], "O173": [-1.63, 0.17, 1.7], "O143": [-0.18, 2.28, -1.11], "Hf194": [2.51, 0.17, -1.13], "O198": [-2.63, 1.61, -0.07], "O132": [1.22, 2.76, 0.82], "Hf129": [2.01, 1.43, 2.13], "O155": [-0.02, 1.82, 2.81], "Hf162": [-0.77, -0.17, 3.45], "O125": [-3.24, -0.63, -1.41], "O115": [-1.52, -0.78, -3.42], "Hf197": [-1.08, 2.66, -2.86], "O211": [0.14, 1.49, -3.94], "O146": [-2.65, 1.5, -2.95], "O215": [-1.29, 3.8, 1.4], "O150": [-2.42, 3.86, -1.38], "Hf128": [3.76, -3.02, -1.23], "O111": [2.82, 2.84, 3.23], "Hf131": [-2.43, 5.04, 0.15], "Hf160": [4.93, 2.64, 0.68], "Hf126": [4.12, -0.82, -4.14], "O175": [-5.1, 1.04, -2.84], "O196": [4.14, -3.01, -4.28], "Hf139": [5.68, 2.32, -4.35], "Hf205": [-3.62, 5.13, -4.36], "O98": [3.48, 3.47, -5.93], "O99": [-4.81, -4.59, -5.69]}, "end, those over 0.1 Å from the start": {"H216": [0.17, -0.14, 0.67], "O170": [1.13, 0.03, 0.49], "Hf166": [-1.14, -1.23, -1.39], "Hf189": [-0.89, 2.11, 0.81], "O173": [-1.35, 0.08, 1.39], "O167": [0.74, -0.61, -2.11], "O143": [-0.17, 2.16, -1.09], "Hf194": [2.44, 0.12, -1.18], "O198": [-2.64, 1.62, -0.06], "O132": [1.18, 2.82, 0.83], "Hf129": [1.98, 1.48, 2.12], "Hf162": [-0.77, -0.16, 3.39], "O125": [-3.22, -0.64, -1.38], "O115": [-1.55, -0.81, -3.41], "Hf197": [-1.09, 2.63, -2.83], "O211": [0.1, 1.45, -3.92], "O146": [-2.66, 1.49, -2.9], "O215": [-1.31, 3.93, 1.47], "O150": [-2.38, 3.84, -1.32], "Hf128": [3.73, -3.04, -1.24], "O111": [2.87, 2.84, 3.17], "Hf131": [-2.47, 5.1, 0.14], "Hf160": [4.91, 2.6, 0.71], "Hf126": [4.08, -0.86, -4.18], "O175": [-5.12, 1.02, -2.76], "O196": [4.1, -3.05, -4.29], "Hf139": [5.68, 2.27, -4.31], "Hf205": [-3.65, 5.11, -4.36], "O98": [3.41, 3.44, -5.92], "O99": [-4.83, -4.63, -5.68]}}, "other_routes_in_r²SCAN": ["Its top lies 0.20 eV over the given one's, and in it Ge86–O97 also breaks.", "Its top lies 0.07 eV over the given one's."], "run_times": ["r²SCAN relaxation in our DFT code (215 atoms): 202 s on 16 vCPUs (AMD EPYC).", "r²SCAN single point with a search for lower states in our DFT code, 4 runs (215 atoms): 225 to 2,941 s each on 32 vCPUs (AMD EPYC, Intel Xeon).", "sketches of the reaction's routes from a model of springs: 4 s on 2 vCPUs (AMD EPYC).", "searches for saddles and their ends with a learned potential, and not DFT (215 atoms): 47 s on one shared H100.", "r²SCAN single point in our DFT code, 4 runs (215 atoms): 88 to 367 s each on 16 vCPUs (AMD EPYC, Intel Xeon).", "r²SCAN relaxation of a reaction's end in our DFT code, 8 runs (215 atoms): 143 to 924 s each on 16 vCPUs (AMD EPYC, Intel Xeon, Intel Xeon 6975P-C).", "r²SCAN elastic band in our DFT code, 3 runs (215 atoms): 1,307 to 2,134 s each on 32 vCPUs (AMD EPYC, Intel Xeon).", "HSE06 single point with a search for lower states in our DFT code, 3 runs (215 atoms): 68 to 95 s each on one H100.", "HSE06 single point with a search for lower states in our DFT code (215 atoms): 63 s on one H200.", "HISS single point with a search for lower states in our DFT code, 4 runs (215 atoms): 85 to 156 s each on one H100.", "r²SCAN displacements of hydrogen in our DFT code, 3 runs (215 atoms): 325 to 1,142 s each on 16 vCPUs (AMD EPYC, Intel Xeon)."]}